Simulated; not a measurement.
{"formula": "Ca2(SO4)2·H2O", "space_group": "C2", "property": "relaxed structure and formation energy", "method": {"name": "r²SCAN", "program": "dft", "known_error": "On oxides and halides in our tests, it missed measured formation enthalpies by 0.07 eV per atom and volumes by 1% on average. Its competing phases and elements may have used one too. Put on one zero, their energies agreed within 0.13 meV per atom in nine of ten, but about one magnetic run in fifty ended in another state."}, "notes": ["The hull is built from a list of measured and predicted phases of these elements, in the same method. Most of those were relaxed by a learned potential and then loosely by DFT, which in a few left the potential's cell as it was.", "A label such as Ca1 counts that element's sites, in the structure's order.", "The formation energy is relative to fcc Ca, H₂ molecules, orthorhombic S₈ and O₂ molecules.", "The gap in r²SCAN is typically 20 to 30% too narrow, by our tests."], "caution": "Some of these results are doubtful; see the notes after them.", "structure": {"cell": {"a": 17.414, "b": 6.92, "c": 12.015, "beta": 133.45}, "sites": [["Ca", "2a", 0, 0, 0], ["Ca", "2b", 0, 0.5064, 0.5], ["Ca", "4c", 0.1623, 0.1624, 0.4455], ["Ca", "4c", 0.1644, 0.7091, 0.9285], ["H", "4c", 0.0285, 0.4258, 0.085], ["H", "4c", 0.1753, 0.0158, 0.7008], ["H", "4c", 0.2363, 0.8765, 0.6838], ["S", "4c", 0.0795, 0.6703, 0.3047], ["S", "4c", 0.0862, 0.1908, 0.8098], ["S", "4c", 0.2472, 0.5054, 0.7465], ["O", "2a", 0, 0.3419, 0], ["O", "4c", 0.0128, 0.1099, 0.8198], ["O", "4c", 0.0089, 0.7161, 0.139], ["O", "4c", 0.0113, 0.6754, 0.3375], ["O", "4c", 0.0219, 0.2452, 0.6484], ["O", "4c", 0.128, 0.4794, 0.3361], ["O", "4c", 0.1475, 0.3554, 0.9151], ["O", "4c", 0.1924, -0.009, 0.6408], ["O", "4c", 0.1658, 0.0406, 0.8569], ["O", "4c", 0.1653, 0.8145, 0.4003], ["O", "4c", 0.1704, 0.3894, 0.6066], ["O", "4c", 0.1876, 0.1273, 0.2629], ["O", "4c", 0.179, 0.8811, 0.116], ["O", "4c", 0.1835, 0.6282, 0.7586]], "relaxed_in": "r²SCAN", "before_relaxation": {"source": "a measured one from the Crystallography Open Database", "space_group": "C2", "cell": {"a": 17.432, "b": 6.927, "c": 12.032, "beta": 133.38}, "sites": [["Ca", "2a", 0, 0, 0], ["Ca", "2b", 0, 0.515, 0.5], ["Ca", "4c", 0.157, 0.177, 0.439], ["Ca", "4c", 0.163, 0.718, 0.926], ["H", "4c", 0.039, 0.436, 0.088], ["H", "4c", 0.159, 0.067, 0.68], ["H", "4c", 0.203, 0.9, 0.654], ["S", "4c", 0.083, 0.691, 0.306], ["S", "4c", 0.087, 0.204, 0.811], ["S", "4c", 0.247, 0.524, 0.745], ["O", "2a", 0, 0.349, 0], ["O", "4c", 0.007, 0.131, 0.813], ["O", "4c", 0.011, 0.732, 0.14], ["O", "4c", 0.014, 0.68, 0.339], ["O", "4c", 0.022, 0.244, 0.646], ["O", "4c", 0.135, 0.497, 0.341], ["O", "4c", 0.148, 0.364, 0.922], ["O", "4c", 0.15, 0.003, 0.601], ["O", "4c", 0.161, 0.042, 0.862], ["O", "4c", 0.167, 0.838, 0.405], ["O", "4c", 0.175, 0.395, 0.61], ["O", "4c", 0.18, 0.13, 0.259], ["O", "4c", 0.181, 0.898, 0.118], ["O", "4c", 0.185, 0.656, 0.757]]}}, "values": {"formation_energy_eV_per_atom": -2.113, "energy_above_hull_meV_per_atom": 9, "cohesive_energy_eV_per_atom": 4.8, "band_gap_eV": 6.67, "gap_is_direct": true, "least_direct_gap_eV": 6.67, "density_g_per_cm3": 2.75, "volume_Å3_per_atom": 11.68, "magnetic_order": "none", "dimensions_of_bonding": 3, "is_polar": true, "nearest_neighbours_Å": {"H–O": 0.96, "S–O": 1.47, "Ca–O": 2.34}, "neighbours": {"Ca1 and Ca3": "9 O at 2.34 to 2.94 Å", "Ca2 and Ca4": "8 O at 2.35 to 2.63 Å", "H1": "1 O at 0.96 Å, facing 1 O at 2.21 Å (O–H···O 142°)", "H2 and H3": "1 O at 0.97 Å, facing 1 O at 1.99 to 2.00 Å (O–H···O 169 to 171°)", "S1, S2 and S3": "4 O at 1.47 to 1.50 Å", "O1 and O8": "2 H at 0.96 to 0.97 Å (106° apart) and 1 Ca at 2.34 to 2.37 Å", "O2, O3, O4, O5, O7, O9, O10, O11, O12, O13 and O14": "1 S at 1.47 to 1.50 Å and 2 Ca at 2.35 to 2.69 Å", "O6": "1 S at 1.47 Å and 2 Ca at 2.41 and 2.94 Å"}, "shortest_distances_of_other_pairs_Å": {"Ca–S": 3.1}, "lowest_mixture_of_other_formulas": [{"formula": "CaSO4", "space_group": "Cmcm", "share_of_atoms": 0.8, "formation_energy_eV_per_atom": -2.392, "structure_is_from": "the Materials Project"}, {"formula": "H2O", "space_group": "Cmc2_1", "share_of_atoms": 0.2, "formation_energy_eV_per_atom": -1.045, "structure_is_from": "the Materials Project"}], "energy_above_that_mixture_meV_per_atom": 9}, "measured": ["Measured at an unlisted temperature: a = 17.432 Å, b = 6.927 Å, c = 12.032 Å and β = 133.38° (Bezou et al., Journal of Solid State Chemistry, 1995; COD 9012209). The relaxed volume is 0.5% smaller. In the measured cell, the relaxed fractional coordinates put the farthest atom 0.54 Å from its measured place.", "Measured: density 2.71 g/cm³ (bassanite, from X-ray cell).", "Measured: volume 11.73 Å³/atom (diffraction).", "Measured: volume 11.76 Å³/atom (diffraction)."], "notes_on_the_results": {"notes": ["DFT reaches this structure both by itself and after a learned potential has taken the relaxation's first steps. No distortion of lower symmetry was looked for, except any that an order of spins or orbitals brings, so the crystal may be unstable against one.", "The crystal's relaxation moved far from the starting structure.", "Through their 9 O, Ca1 and Ca3 each share edges with 4 Ca and 2 S, and corners with 4 S. Through their 8 O, Ca2 and Ca4 each share edges with 4 Ca and 2 S, and corners with 4 S. Through its 4 O, each S shares edges with 2 Ca, and corners with 4 Ca.", "Another structure of this formula, one from the Materials Project in space group P3_1, lies 7 meV per atom above the crystal.", "No moments survive from a start with parallel spins.", "The band gap is direct, at Γ. The valence bands are as high at the zone-boundary point k = (0.5, 0.5, −0.5), to within 0.01 eV. Here k is in the reciprocal axes of the conventional cell."]}, "run_times": {"relaxation_and_ground_state": ["The learned potential PET-MAD, first guess at the structure, which DFT may not use (45 atoms): 24 s on 4 vCPUs (Intel Xeon).", "r²SCAN single point, 3 runs (45 atoms): from 23 s (24 k-points, spin-polarised) to 33 s (81 k-points) on 16 vCPUs (AMD EPYC), summing to 80 s.", "r²SCAN relaxation, 2 runs (45 atoms): 25 s (18 k-points, 8 steps) and 29 s (24 k-points, 7 steps) on 16 vCPUs (AMD EPYC).", "r²SCAN single point with band energies, 2 runs (45 atoms, 24 k-points): 25 s (bands at 22 k-points) and 45 s (bands at 47 k-points) on 16 vCPUs (AMD EPYC).", "Together these used 56 vCPU-minutes."]}}